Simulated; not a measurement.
{"formula": "Ba3FeGe5O14", "space_group": "C2", "property": "magnetic ground state among collinear orders", "method": {"name": "r²SCAN+U (U = 2.5 eV on Fe)", "program": "dft", "known_error": "On oxides and halides with a U in our tests, it told rightly whether a magnet has a net moment or is an antiferromagnet in 158 of 184, missed measured ordered moments by 0.3 μB on average, and gave an order to 10 of 11 that really have none. Its competing phases and elements may have used one too. Put on one zero, their energies agreed within 0.13 meV per atom in nine of ten, but about one magnetic run in fifty ended in another state."}, "notes": ["The moments are spins alone, and a site's is that within a sphere whose radius is about 0.4 of its atom's shortest bond.", "The crystal's structure is within 0.1 Å of space group P321.", "In our tests on oxides, the gap in r²SCAN with a U missed measured ones by 0.5 eV on average, and was about as often too wide as too narrow.", "With a U, an order of the d orbitals can distort a crystal far more than it really does."], "caution": "Some of these results are doubtful; see the notes after them.", "structure": {"cell": {"a": 14.753, "b": 8.487, "c": 5.372, "beta": 90.23}, "sites": [["Ba", "2a", 0, 0, 0], ["Ba", "4c", 0.2061, 0.3806, 0.9998], ["Fe", "2a", 0, 0.5851, 0], ["Ge", "2b", 0, 0.3392, 0.5], ["Ge", "4c", 0.1251, 0.7109, 0.4986], ["Ge", "4c", 0.1664, 0.0871, 0.5052], ["O", "4c", 0.0558, 0.7566, 0.2519], ["O", "4c", 0.0578, 0.4178, 0.2527], ["O", "4c", 0.0797, 0.2006, 0.6489], ["O", "4c", 0.1141, 0.5817, 0.7412], ["O", "4c", 0.153, 0.8996, 0.6492], ["O", "4c", 0.1665, 0.0866, 0.1884], ["O", "4c", 0.2336, 0.661, 0.3494]], "relaxed_in": "r²SCAN+U (U = 2.5 eV on Fe)", "starting_structure": "a calculated one from the Materials Project"}, "values": {"magnetic_order": "ferromagnetic", "kind_of_order_is_decided_in_this_method": false, "net_moment_μB_per_formula_unit": 4.0, "magnetisation_T": 0.14, "site_moments_μB": {"Fe": 3.5}, "list_of_orders": [{"order": "spins opposed in all of the Fe–Fe pairs at 5.37 Å, all at 8.49 Å and half at 8.51 Å", "energy_meV_per_magnetic_atom": -0.3}, {"order": "spins opposed in all of the Fe–Fe pairs at 5.37 Å, none at 8.49 Å and all at 8.51 Å", "energy_meV_per_magnetic_atom": -0.3}, {"order": "spins opposed in all of the Fe–Fe pairs at 5.37 Å, none at 8.49 Å and none at 8.51 Å", "energy_meV_per_magnetic_atom": -0.3}, {"order": "spins opposed in none of the Fe–Fe pairs at 5.37 Å, all at 8.49 Å and half at 8.51 Å", "energy_meV_per_magnetic_atom": 0.0}, {"order": "parallel spins", "energy_meV_per_magnetic_atom": 0}]}, "ground_state": {"method": "r²SCAN+U", "program": "dft", "energy_above_hull_meV_per_atom": 11}, "notes_on_the_results": {"notes": ["By their coarse meshes of k-points, the list's energies can be several meV off.", "The lowest orders that were compared lie within 1 meV per magnetic atom of each other, so in this method the crystal would order only below about 10 K, if at all, unless other pairs of spins couple more strongly.", "The crystal's relaxation began in space group P321 with 23 atoms in the primitive cell, and didn't keep that symmetry.", "The magnetic order is undecided, since the lowest states are too close to rank with confidence. One of them has opposed spins and no net moment, and the values are for another.", "No state is clearly lower than this one, of those found from seven collinear starts. The list's distances and energies, per Fe, are from rougher runs with fewer k-points, on the structure relaxed from parallel spins. With the full k-points, and relaxed only where that promised a gain, the best other state lies 0.3 meV per Fe lower. That is so slight that parallel spins are shown by convention. The gap depends on the order: in r²SCAN+U and on the same k-points, another state, with opposed spins and no net moment, has a gap that is 0.07 eV wider. The list leaves out further states, from 0.0 up.", "The electrons with a U may settle in several states, and this is the lowest that a search found in this cell. The orbitals with a U have less symmetry than the starting structure, and the atoms were free to follow. A run that starts from free atoms' orbitals, with high parallel spins, ends instead in a metal. That lies 38 meV per atom above the lowest state that a search of the orbitals finds, with both on a starting guess that a learned potential had relaxed and DFT hadn't."]}}